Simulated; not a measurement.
{"formula": "La2NbIr4Ge3", "space_group": "P-4m2", "property": "Mössbauer parameters", "of": {"nucleus": "193Ir"}, "method": {"name": "r²SCAN", "program": "dft", "known_error": "These runs use's own PAW data, which differ from the ground state's."}, "notes": ["Spin–orbit coupling is left out, which can move the gradients at and beside Ir. In our tests it moved some heavy elements' by next to nothing, and Bi's in Bi₂Se₃ by over half."], "structure": {"cell": {"a": 4.238, "c": 10.61}, "sites": [["La", "2g", 0, 0.5, 0.2566], ["Nb", "1a", 0, 0, 0], ["Ir", "1c", 0.5, 0.5, 0.5], ["Ir", "1d", 0, 0, 0.5], ["Ir", "2g", 0, 0.5, 0.8623], ["Ge", "1b", 0.5, 0.5, 0], ["Ge", "2g", 0, 0.5, 0.626]], "relaxed_in": "r²SCAN", "starting_structure": "a calculated one from the Alexandria database"}, "values": {"sites": {"Ir1": {"isomer_shift_mm_per_s": -0.38, "quadrupole_splitting_mm_per_s": 1.67, "Vzz_1e21_V_per_m2": 10.8, "asymmetry": 0, "Vzz_axis": "along c"}, "Ir2": {"isomer_shift_mm_per_s": -0.49, "quadrupole_splitting_mm_per_s": 0.79, "Vzz_1e21_V_per_m2": 5.13, "asymmetry": 0, "Vzz_axis": "along c"}, "Ir3": {"isomer_shift_mm_per_s": 1.16, "quadrupole_splitting_mm_per_s": 5.24, "Vzz_1e21_V_per_m2": 33.2, "asymmetry": 0.39, "Vzz_axis": "at right angles to c"}}, "mean_isomer_shift_mm_per_s": 0.36}, "ground_state": {"method": "r²SCAN", "program": "dft", "energy_above_hull_meV_per_atom": 15, "magnetic_order": "none"}, "notes_on_the_results": {"notes": ["The parameters are for atoms at rest. Velocities are for the γ ray of 73 keV. The splitting has the sign of eQVzz, for the ground level's tabulated quadrupole moment Q of +751 mb (Stone, IAEA, INDC(NDS)-0833, 2021). A site's number counts its element's sites in the structure's order.", "By Löwdin's projections in the DFT code, Ir1's d orbitals hold 8.08 electrons, and dxy + dx²−y² − (dxz + dyz)/2 − dz² is −0.20, with z along the axis of Vzz; Ir2's d orbitals hold 8.07 electrons, and dxy + dx²−y² − (dxz + dyz)/2 − dz² is −0.18, with z along the axis of Vzz; Ir3's d orbitals hold 8.02 electrons, and dxy + dx²−y² − (dxz + dyz)/2 − dz² is +0.05, with z along the axis of Vzz. These counts move charge from anions to cations, so they compare only between sites with like neighbours, and to about 0.03 electron. A positive imbalance makes Vzz more positive, but uneven p orbitals, which aren't counted, often outweigh it.", "The isomer shift is against Ir metal, from the density at the nucleus by a straight line that is fitted to the measured shifts of 7 sites. So few sites make the known error itself unsure, and five of them are complex ions, which we calculated in salts of our own choice."]}, "run_times": {"this_property": ["r²SCAN single point with electric field gradients (10 atoms, 2,000 k-points): 80 s on 4 vCPUs (Intel Xeon).", "r²SCAN single point with electric field gradients on a coarser k-mesh as a check (10 atoms, 968 k-points): 2.0 min on 4 vCPUs (Intel Xeon).", "r²SCAN single point (10 atoms, 432 k-points): 39 s on 4 vCPUs (AMD EPYC).", "Together these used 16 vCPU-minutes."]}}